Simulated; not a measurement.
{"formula": "Sc12Co6Ag", "space_group": "Im-3", "property": "orbital make-up of the electronic states", "method": {"name": "r²SCAN, with Löwdin's projections of the states", "program": "our DFT code", "known_error": "In our tests on 61 crystals, our DFT code and VASP agreed within 0.05 eV on a centre and 1 point on a share nine times in ten, but another choice of orbitals often changes a share by 10 to 60% of itself, and typically moves a centre by 0.1 eV, or by 0.3 for an early metal's d and 0.7 for a metal's p."}, "notes": ["Our DFT code projects the states on free atoms' orbitals, made orthogonal by Löwdin's method, and our own script averages over energy, so counts and shares are approximate.", "A shell's centre is the mean energy of the middle 80% of its filled states, over all its element's atoms, and its marks are the means around their 10% and 90% points. Its count includes its share of the bonds, so a formally empty shell has one too.", "Energies are from the Fermi level, and states are counted down to −12 eV, or −17 for Sc 3d. A shell may have gaps between its marks, so its centre is a mean and needn't be a level. Weight in a distant band can pull a mark far out, and the centre too.", "Densities of states are of both spins, and are converged to about 5%, except beside narrow peaks and in dips. Those at the Fermi level are averaged over about 0.1 eV, so beside a steep edge they take in its tail.", "The rest of the states lies in shells that aren't named, such as most elements' outer s, or in no orbital, as between the atoms. Most metals' empty p shells aren't projected on, so their neighbours' counts and shares take in part of that weight.", "The d shell of Sc is wide enough to take in part of the neighbours' states, so its weight in the filled states and at the Fermi level can be too high.", "The remaining notes are on the crystal's structure and ground state.", "r²SCAN puts the magnetic metals Cr, Fe and Co too low in energy beside many of their compounds, so one that has been made can seem unstable, most of all where that element is among its competing phases.", "r²SCAN can give a metal moments that are too large, or that the real one lacks, and can choose the wrong order."], "structure": {"cell": {"a": 8.955}, "sites": [["Sc", "24g", 0, 0.196, 0.2959], ["Co", "12e", 0.1193, 0, 0.5], ["Ag", "2a", 0, 0, 0]], "relaxed_in": "r²SCAN", "starting_structure": "a calculated one from the Alexandria database"}, "values": {"filled_shells": {"Sc 3d": {"electrons_per_atom": 1.9, "centre_eV": -1.44, "lower_mark_eV": -3.2, "upper_mark_eV": -0.2}, "Co 3d": {"electrons_per_atom": 8.0, "centre_eV": -1.92, "lower_mark_eV": -3.1, "upper_mark_eV": -0.8}, "Ag 4d": {"electrons_per_atom": 9.7, "centre_eV": -5.04, "lower_mark_eV": -5.1, "upper_mark_eV": -4.9}}, "states_at_the_fermi_level_per_eV_per_atom": 0.72, "mean_states_per_eV_per_atom_in_ranges_from_the_fermi_level": {"−1.5 to 0 eV": 1.16, "−0.3 to 0 eV": 0.89, "0 to 0.3 eV": 0.68, "0 to 1.5 eV": 1.06}, "shares_at_the_fermi_level_percent": {"Sc 3d": 60, "Co 3d": 21, "the rest": 19}, "states_at_the_fermi_level_per_eV_per_atom_of_its_element": {"Sc 3d": 0.68, "Co 3d": 0.48, "Ag 4d": 0.021}}, "ground_state": {"method": "r²SCAN", "program": "our DFT code", "energy_above_hull_meV_per_atom": 72, "magnetic_order": "ferrimagnetic"}, "notes_on_the_results": {"notes": ["Within 1.5 eV of the Fermi level the density of states, per eV and atom and averaged over about 0.1 eV, is highest (2.12) at −1.40 eV. It stays above half of that from −2.63 to −1.12 eV, which reaches beyond those 1.5 eV. Within 1.5 eV of the Fermi level it is lowest (0.63) at +0.15 eV."]}, "run_times": {"this_property": ["Our DFT code, r²SCAN single point with density of states (19 atoms, 6×6×6 k-mesh, 11×11×11 k-mesh for the density of states, spin-polarised): 93 s on 16 vCPUs (AMD EPYC)."]}}